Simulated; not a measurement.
{"material": "β-Al₀.₂₅In₀.₂₅Ga₁.₅O₃/β-Al₁.₅In₀.₂₅Ga₀.₂₅O₃ on β-Al₁.₅In₀.₂₅Ga₀.₂₅O₃(010)", "family": "junctions of β-Ga₂O₃'s alloys", "design": {"substrate": "beta-Al1.5In0.25Ga0.25O3", "face": "010", "first": "beta-Al0.25In0.25Ga1.5O3", "second": "beta-Al1.5In0.25Ga0.25O3"}, "junction": "β-Al₀.₂₅In₀.₂₅Ga₁.₅O₃/β-Al₁.₅In₀.₂₅Ga₀.₂₅O₃ on β-Al₁.₅In₀.₂₅Ga₀.₂₅O₃(010)", "structure": "β-gallia", "substrate": "β-Al₁.₅In₀.₂₅Ga₀.₂₅O₃", "face": "(010)", "method": {"program": "dft", "version": "0.2.0 for most permittivities and relaxations of superlattices", "settings": "PAW at 520 eV. Each layer is relaxed in r²SCAN as a strained bulk crystal. Its band edges are those of a dielectric-dependent hybrid, which is PBE0 with its share of exact exchange set once to the inverse of the layer's electronic permittivity in r²SCAN. r²SCAN adds the shifts from a finer k-mesh and from spin–orbit coupling. The potentials at the atoms of an r²SCAN superlattice line up the two layers, whose middles are held while the interfaces relax, and the barriers are the mean of its two interfaces'."}, "check_against_measurements": {"summary": "The barrier for electrons was compared with 10 measured junctions of β-(Al,Ga)₂O₃ on β-Ga₂O₃ (Bhuiyan et al., 2020, 2021 and 2023; Wakabayashi et al., 2018), each a valence offset from photoemission plus measured gaps, with up to 52% Al, which was rounded to eighths. Its mean error was 0.07 eV in a value and 0.12 eV in a change between two junctions, but nine of the ten come from one laboratory and are uncertain by 0.15 to 0.2 eV, and four are on (100), which isn't offered here since its calculated value depends by up to 0.2 eV on where the alloy's cell is cut. The barrier for holes, on which the type of alignment rests, failed its check, and the face's effect, alloys with In or more Al, other substrates and the gaps are unchecked.", "properties": {"barrier for electrons": {"bar": "met", "least_change_taken_as_resolved": "0.2 eV"}}, "failed": {"barrier for holes": "an error in a change of 0.133 eV, against a bar of 0.06 and 0.125 for predicting no change"}}, "warnings": "An alloy is one small ordered cell, the interfaces are undoped, and the atoms don't vibrate. Whether a layer could be grown, or would relax its strain, separate or take another structure, is untested.", "definitions": "The barrier for electrons is the second layer's conduction edge less the first's, and that for holes is the first's valence edge less the second's. Of the four methods, the last is the result, and the only one that the check against measurements speaks of. The substrate only sets the lattice in the plane. Strain is positive under tension, against a lattice that in an alloy is interpolated linearly between calculated ones.", "barriers_from_the_first_layer_into_the_second_eV": {"r²SCAN": {"electrons": 0.938, "holes": -0.061}, "HSE06": {"electrons": 0.868, "holes": -0.022}, "dielectric-dependent hybrid": {"electrons": 1.018, "holes": 0.263}, "that hybrid with spin–orbit coupling": {"electrons": 1.018, "holes": 0.262}}, "calculated_alignment": "straddling (type I)", "layers": [{"material": "β-Al₀.₂₅In₀.₂₅Ga₁.₅O₃", "is_an_ordered_model_of_an_alloy": true, "strains_along_the_cell_vectors_in_the_plane_percent": [-2.04, -2.25], "principal_strains_in_the_plane_percent": [-2.35, -2.0], "strain_along_the_growth_percent": 1.34, "mean_bonds_A": {"In–O": 2.12, "Ga–O": 1.994, "Al–O": 1.941, "Ga–O in tetrahedra": 1.834}, "electronic_permittivity_r2scan": 3.68, "share_of_exact_exchange": 0.272, "orbitals_of_the_edges_r2scan": {"valence": {"O 2p": 0.985, "Ga 3d": 0.011}, "conduction": {"O 2s": 0.31, "O 2p": 0.041, "In 5s": 0.115, "Ga 4s": 0.486, "Ga 4p": 0.009, "Al 3s": 0.038}}, "gap_eV": {"r²SCAN": 3.011, "HSE06": 4.132, "dielectric-dependent hybrid": 5.076, "that hybrid with spin–orbit coupling": 5.077}, "structure_before_relaxing_A": {"symbols": ["O", "O", "O", "O", "O", "O", "O", "O", "O", "O", "O", "O", "In", "Ga", "Ga", "Al", "Ga", "Ga", "Ga", "Ga"], "cell": [[5.719, 0.0, 0.0], [-2.825538, 11.7665, 0.0], [0.0, 0.0, 3.110801]], "positions": [[0.162876, 1.941473, 0.0], [2.730979, 2.035605, 0.0], [0.068316, 5.836184, 0.0], [2.825146, 5.930316, 0.0], [0.162483, 9.730896, 0.0], [2.730585, 9.825028, 0.0], [4.237915, 0.047066, 1.555401], [1.575252, 3.847646, 1.555401], [4.143355, 3.941778, 1.555401], [-1.249893, 7.824723, 1.555401], [1.31821, 7.918855, 1.555401], [-1.344453, 11.719434, 1.555401], [2.962551, 4.00061, 0.0], [-0.069089, 7.76589, 0.0], [1.34368, 1.88264, 1.555401], [1.549782, 9.88386, 1.555401], [4.292307, 1.058985, 0.0], [-1.398845, 10.707515, 0.0], [0.013924, 4.824265, 1.555401], [2.879537, 6.942235, 1.555401]]}, "structure_after_relaxing_A": {"symbols": ["O", "O", "O", "O", "O", "O", "O", "O", "O", "O", "O", "O", "In", "Ga", "Ga", "Al", "Ga", "Ga", "Ga", "Ga"], "cell": [[5.719, 0.0, 0.0], [-2.825538, 11.7665, 0.0], [0.0, 0.0, 3.111058]], "positions": [[0.101346, 1.824014, 0.0], [2.658863, 1.865623, 0.0], [0.118639, 5.926045, 0.0], [2.881161, 6.117521, 0.0], [0.202977, 9.77995, 0.0], [2.666568, 9.812416, 0.0], [4.237025, -0.062219, 1.555529], [1.496145, 3.783694, 1.555529], [4.328044, 3.903263, 1.555529], [-1.201341, 7.933171, 1.555529], [1.326556, 8.02557, 1.555529], [-1.403025, 11.634907, 1.555529], [2.978273, 4.003006, 0.0], [-0.03522, 7.841308, 0.0], [1.255017, 1.773743, 1.555529], [1.538156, 9.892715, 1.555529], [4.238944, 0.916435, 0.0], [-1.434293, 10.65899, 0.0], [0.069146, 4.93876, 1.555529], [2.911637, 7.096095, 1.555529]]}}, {"material": "β-Al₁.₅In₀.₂₅Ga₀.₂₅O₃", "is_an_ordered_model_of_an_alloy": true, "strains_along_the_cell_vectors_in_the_plane_percent": [0.0, 0.0], "principal_strains_in_the_plane_percent": [0.0, 0.0], "strain_along_the_growth_percent": 0.08, "mean_bonds_A": {"In–O": 2.127, "Al–O": 1.948, "Al–O in tetrahedra": 1.778, "Ga–O in tetrahedra": 1.824}, "electronic_permittivity_r2scan": 3.21, "share_of_exact_exchange": 0.312, "orbitals_of_the_edges_r2scan": {"valence": {"O 2p": 0.978, "Al 3p": 0.013}, "conduction": {"O 2s": 0.277, "O 2p": 0.119, "In 5s": 0.218, "Al 3s": 0.197, "Al 3p": 0.02, "Ga 4s": 0.159, "Ga 4p": 0.006}}, "gap_eV": {"r²SCAN": 3.889, "HSE06": 4.978, "dielectric-dependent hybrid": 6.357, "that hybrid with spin–orbit coupling": 6.358}, "structure_before_relaxing_A": {"symbols": ["O", "O", "O", "O", "O", "O", "O", "O", "O", "O", "O", "O", "In", "Al", "Al", "Al", "Al", "Al", "Ga", "Al"], "cell": [[5.719, 0.0, 0.0], [-2.825538, 11.7665, 0.0], [0.0, 0.0, 2.989]], "positions": [[0.162876, 1.941473, 0.0], [2.730979, 2.035605, 0.0], [0.068316, 5.836184, 0.0], [2.825146, 5.930316, 0.0], [0.162483, 9.730896, 0.0], [2.730585, 9.825028, 0.0], [4.237915, 0.047066, 1.4945], [1.575252, 3.847646, 1.4945], [4.143355, 3.941778, 1.4945], [-1.249893, 7.824723, 1.4945], [1.31821, 7.918855, 1.4945], [-1.344453, 11.719434, 1.4945], [2.962551, 4.00061, 0.0], [-0.069089, 7.76589, 0.0], [1.34368, 1.88264, 1.4945], [1.549782, 9.88386, 1.4945], [4.292307, 1.058985, 0.0], [-1.398845, 10.707515, 0.0], [0.013924, 4.824265, 1.4945], [2.879537, 6.942235, 1.4945]]}, "structure_after_relaxing_A": {"symbols": ["O", "O", "O", "O", "O", "O", "O", "O", "O", "O", "O", "O", "In", "Al", "Al", "Al", "Al", "Al", "Ga", "Al"], "cell": [[5.719, 0.0, 0.0], [-2.825538, 11.7665, 0.0], [0.0, 0.0, 2.991377]], "positions": [[0.130026, 1.704424, -0.0], [2.676046, 1.827926, -0.0], [0.146342, 5.991405, 0.0], [2.881606, 6.191232, 0.0], [0.140126, 9.754584, 0.0], [2.70518, 9.880491, 0.0], [4.210912, 0.00256, 1.495688], [1.424695, 3.702192, 1.495688], [4.318171, 3.898916, 1.495688], [-1.184681, 7.866078, 1.495688], [1.354309, 8.023661, 1.495688], [-1.382546, 11.601289, 1.495688], [2.917899, 4.030094, 0.0], [-0.014992, 7.859652, 0.0], [1.282607, 1.700144, 1.495688], [1.525015, 9.928914, 1.495688], [4.250602, 0.947341, -0.0], [-1.425714, 10.669448, -0.0], [0.052796, 4.944843, 1.495688], [2.926214, 7.139809, 1.495688]]}}], "superlattice": {"thicknesses_A": {"β-Al₀.₂₅In₀.₂₅Ga₁.₅O₃": 10.9, "β-Al₁.₅In₀.₂₅Ga₀.₂₅O₃": 10.5}, "atoms_held": [2, 5, 9, 12, 16, 19, 22, 25, 29, 32, 36, 39, 44, 47, 50, 53, 58, 61, 64, 67, 71, 74, 78, 81, 85, 88, 93, 96, 100, 103, 107, 110, 113, 116, 121, 124, 127, 130, 135, 138], "structure_before_relaxing_A": {"symbols": ["O", "O", "O", "O", "O", "O", "O", "O", "O", "O", "O", "O", "O", "O", "O", "O", "O", "O", "O", "O", "O", "O", "O", "O", "O", "O", "O", "O", "O", "O", "O", "O", "O", "O", "O", "O", "O", "O", "O", "O", "O", "O", "In", "In", "In", "In", "Ga", "Ga", "Ga", "Ga", "Ga", "Ga", "Al", "Al", "Al", "Al", "Ga", "Ga", "Ga", "Ga", "Ga", "Ga", "Ga", "Ga", "Ga", "Ga", "Ga", "Ga", "Ga", "Ga", "O", "O", "O", "O", "O", "O", "O", "O", "O", "O", "O", "O", "O", "O", "O", "O", "O", "O", "O", "O", "O", "O", "O", "O", "O", "O", "O", "O", "O", "O", "O", "O", "O", "O", "O", "O", "O", "O", "O", "O", "O", "O", "In", "In", "In", "Al", "Al", "Al", "Al", "Al", "Al", "Al", "Al", "Al", "Al", "Al", "Al", "Al", "Al", "Al", "Al", "Al", "Al", "Ga", "Ga", "Ga", "Ga", "Al", "Al", "Al"], "cell": [[5.719, 0.0, 0.0], [-2.825538, 11.7665, 0.0], [0.0, 0.0, 21.358522]], "positions": [[0.101346, 1.824014, 0.0], [0.101346, 1.824014, 3.111058], [0.101346, 1.824014, 6.222116], [0.101346, 1.824014, 9.333174], [2.658863, 1.865623, 3.111058], [2.658863, 1.865623, 6.222116], [2.658863, 1.865623, 9.333174], [0.118639, 5.926045, 0.0], [0.118639, 5.926045, 3.111058], [0.118639, 5.926045, 6.222116], [0.118639, 5.926045, 9.333174], [2.881161, 6.117521, 3.111058], [2.881161, 6.117521, 6.222116], [2.881161, 6.117521, 9.333174], [0.202977, 9.77995, 0.0], [0.202977, 9.77995, 3.111058], [0.202977, 9.77995, 6.222116], [0.202977, 9.77995, 9.333174], [2.666568, 9.812416, 3.111058], [2.666568, 9.812416, 6.222116], [2.666568, 9.812416, 9.333174], [1.411487, 11.704281, 1.555529], [1.411487, 11.704281, 4.666587], [1.411487, 11.704281, 7.777645], [1.496145, 3.783694, 1.555529], [1.496145, 3.783694, 4.666587], [1.496145, 3.783694, 7.777645], [1.496145, 3.783694, 10.888703], [4.328044, 3.903263, 1.555529], [4.328044, 3.903263, 4.666587], [4.328044, 3.903263, 7.777645], [-1.201341, 7.933171, 1.555529], [-1.201341, 7.933171, 4.666587], [-1.201341, 7.933171, 7.777645], [-1.201341, 7.933171, 10.888703], [1.326556, 8.02557, 1.555529], [1.326556, 8.02557, 4.666587], [1.326556, 8.02557, 7.777645], [-1.403025, 11.634907, 1.555529], [-1.403025, 11.634907, 4.666587], [-1.403025, 11.634907, 7.777645], [-1.403025, 11.634907, 10.888703], [2.978273, 4.003006, 0.0], [2.978273, 4.003006, 3.111058], [2.978273, 4.003006, 6.222116], [2.978273, 4.003006, 9.333174], [-0.03522, 7.841308, 3.111058], [-0.03522, 7.841308, 6.222116], [-0.03522, 7.841308, 9.333174], [1.255017, 1.773743, 1.555529], [1.255017, 1.773743, 4.666587], [1.255017, 1.773743, 7.777645], [1.538156, 9.892715, 1.555529], [1.538156, 9.892715, 4.666587], [1.538156, 9.892715, 7.777645], [1.538156, 9.892715, 10.888703], [4.238944, 0.916435, 0.0], [4.238944, 0.916435, 3.111058], [4.238944, 0.916435, 6.222116], [4.238944, 0.916435, 9.333174], [-1.434293, 10.65899, 3.111058], [-1.434293, 10.65899, 6.222116], [-1.434293, 10.65899, 9.333174], [0.069146, 4.93876, 1.555529], [0.069146, 4.93876, 4.666587], [0.069146, 4.93876, 7.777645], [2.911637, 7.096095, 1.555529], [2.911637, 7.096095, 4.666587], [2.911637, 7.096095, 7.777645], [2.911637, 7.096095, 10.888703], [0.130026, 1.704424, 12.384392], [0.130026, 1.704424, 15.375769], [0.130026, 1.704424, 18.367146], [2.676046, 1.827926, 12.384392], [2.676046, 1.827926, 15.375769], [2.676046, 1.827926, 18.367146], [2.676046, 1.827926, 0.0], [0.146342, 5.991405, 12.384392], [0.146342, 5.991405, 15.375769], [0.146342, 5.991405, 18.367146], [2.881606, 6.191232, 12.384392], [2.881606, 6.191232, 15.375769], [2.881606, 6.191232, 18.367146], [2.881606, 6.191232, 0.0], [0.140126, 9.754584, 12.384392], [0.140126, 9.754584, 15.375769], [0.140126, 9.754584, 18.367146], [2.70518, 9.880491, 12.384392], [2.70518, 9.880491, 15.375769], [2.70518, 9.880491, 18.367146], [2.70518, 9.880491, 0.0], [4.210912, 0.00256, 10.888703], [4.210912, 0.00256, 13.88008], [4.210912, 0.00256, 16.871457], [4.210912, 0.00256, 19.862834], [1.424695, 3.702192, 13.88008], [1.424695, 3.702192, 16.871457], [1.424695, 3.702192, 19.862834], [4.318171, 3.898916, 10.888703], [4.318171, 3.898916, 13.88008], [4.318171, 3.898916, 16.871457], [4.318171, 3.898916, 19.862834], [-1.184681, 7.866078, 13.88008], [-1.184681, 7.866078, 16.871457], [-1.184681, 7.866078, 19.862834], [1.354309, 8.023661, 10.888703], [1.354309, 8.023661, 13.88008], [1.354309, 8.023661, 16.871457], [1.354309, 8.023661, 19.862834], [-1.382546, 11.601289, 13.88008], [-1.382546, 11.601289, 16.871457], [-1.382546, 11.601289, 19.862834], [2.917899, 4.030094, 12.384392], [2.917899, 4.030094, 15.375769], [2.917899, 4.030094, 18.367146], [-0.014992, 7.859652, 12.384392], [-0.014992, 7.859652, 15.375769], [-0.014992, 7.859652, 18.367146], [-0.014992, 7.859652, 0.0], [1.282607, 1.700144, 10.888703], [1.282607, 1.700144, 13.88008], [1.282607, 1.700144, 16.871457], [1.282607, 1.700144, 19.862834], [1.525015, 9.928914, 13.88008], [1.525015, 9.928914, 16.871457], [1.525015, 9.928914, 19.862834], [4.250602, 0.947341, 12.384392], [4.250602, 0.947341, 15.375769], [4.250602, 0.947341, 18.367146], [-1.425714, 10.669448, 12.384392], [-1.425714, 10.669448, 15.375769], [-1.425714, 10.669448, 18.367146], [-1.425714, 10.669448, 0.0], [0.052796, 4.944843, 10.888703], [0.052796, 4.944843, 13.88008], [0.052796, 4.944843, 16.871457], [0.052796, 4.944843, 19.862834], [2.926214, 7.139809, 13.88008], [2.926214, 7.139809, 16.871457], [2.926214, 7.139809, 19.862834]]}, "structure_after_relaxing_A": {"symbols": ["O", "O", "O", "O", "O", "O", "O", "O", "O", "O", "O", "O", "O", "O", "O", "O", "O", "O", "O", "O", "O", "O", "O", "O", "O", "O", "O", "O", "O", "O", "O", "O", "O", "O", "O", "O", "O", "O", "O", "O", "O", "O", "In", "In", "In", "In", "Ga", "Ga", "Ga", "Ga", "Ga", "Ga", "Al", "Al", "Al", "Al", "Ga", "Ga", "Ga", "Ga", "Ga", "Ga", "Ga", "Ga", "Ga", "Ga", "Ga", "Ga", "Ga", "Ga", "O", "O", "O", "O", "O", "O", "O", "O", "O", "O", "O", "O", "O", "O", "O", "O", "O", "O", "O", "O", "O", "O", "O", "O", "O", "O", "O", "O", "O", "O", "O", "O", "O", "O", "O", "O", "O", "O", "O", "O", "O", "O", "In", "In", "In", "Al", "Al", "Al", "Al", "Al", "Al", "Al", "Al", "Al", "Al", "Al", "Al", "Al", "Al", "Al", "Al", "Al", "Al", "Ga", "Ga", "Ga", "Ga", "Al", "Al", "Al"], "cell": [[5.719, 0.0, 0.0], [-2.825538, 11.7665, 0.0], [0.0, 0.0, 21.358522]], "positions": [[0.136352, 1.786457, -0.030997], [0.108483, 1.80526, 3.102938], [0.101346, 1.824014, 6.222116], [0.141781, 1.773793, 9.390723], [2.655542, 1.866234, 3.102402], [2.658863, 1.865623, 6.222116], [2.644779, 1.848153, 9.383365], [0.130576, 5.994215, 0.054899], [0.123175, 5.941111, 3.127379], [0.118639, 5.926045, 6.222116], [0.131903, 5.930558, 9.304727], [2.885531, 6.134967, 3.092807], [2.881161, 6.117521, 6.222116], [2.882417, 6.118413, 9.33738], [0.139028, 9.758203, 0.009363], [0.200954, 9.779036, 3.108727], [0.202977, 9.77995, 6.222116], [0.202874, 9.789075, 9.331264], [2.666729, 9.81362, 3.107966], [2.666568, 9.812416, 6.222116], [2.669014, 9.828633, 9.330356], [1.397346, 11.713912, 1.558274], [1.411487, 11.704281, 4.666587], [1.414999, 11.717316, 7.78596], [1.475766, 3.787187, 1.577002], [1.496145, 3.783694, 4.666587], [1.483885, 3.770198, 7.770008], [1.454658, 3.710586, 10.856195], [4.327132, 3.911956, 1.566125], [4.328044, 3.903263, 4.666587], [4.325869, 3.881756, 7.779071], [-1.172242, 7.916065, 1.505203], [-1.201341, 7.933171, 4.666587], [-1.202291, 7.933664, 7.778881], [-1.173417, 7.915037, 10.912718], [1.319166, 8.037454, 1.500193], [1.326556, 8.02557, 4.666587], [1.327178, 8.032592, 7.781586], [-1.395883, 11.597793, 1.510592], [-1.403025, 11.634907, 4.666587], [-1.396707, 11.636388, 7.775182], [-1.390534, 11.640082, 10.911295], [2.944137, 4.02454, 0.040636], [2.970967, 4.011621, 3.116094], [2.978273, 4.003006, 6.222116], [2.952887, 3.994649, 9.316567], [-0.047207, 7.850495, 3.095366], [-0.03522, 7.841308, 6.222116], [-0.038271, 7.848276, 9.338831], [1.256293, 1.750493, 1.542611], [1.255017, 1.773743, 4.666587], [1.242663, 1.765493, 7.793089], [1.539651, 9.901869, 1.55156], [1.538156, 9.892715, 4.666587], [1.53783, 9.901424, 7.778], [1.535147, 9.916075, 10.873621], [4.245101, 0.93655, 0.007754], [4.235205, 0.918514, 3.113993], [4.238944, 0.916435, 6.222116], [4.246047, 0.92557, 9.350098], [-1.435647, 10.669715, 3.098941], [-1.434293, 10.65899, 6.222116], [-1.43214, 10.682504, 9.3441], [0.060065, 4.963782, 1.572532], [0.069146, 4.93876, 4.666587], [0.058259, 4.932652, 7.766244], [2.918057, 7.114822, 1.530562], [2.911637, 7.096095, 4.666587], [2.908821, 7.099966, 7.780062], [2.919276, 7.111822, 10.888192], [0.129124, 1.727101, 12.381845], [0.130026, 1.704424, 15.375769], [0.131549, 1.711825, 18.364142], [2.684872, 1.826128, 12.374739], [2.676046, 1.827926, 15.375769], [2.6773, 1.832369, 18.37182], [2.644508, 1.864819, -0.020716], [0.136502, 5.983893, 12.350725], [0.146342, 5.991405, 15.375769], [0.144884, 5.987663, 18.379676], [2.875457, 6.13455, 12.448951], [2.881606, 6.191232, 15.375769], [2.883071, 6.197104, 18.36202], [2.876669, 6.150933, -0.041817], [0.142163, 9.760087, 12.393148], [0.140126, 9.754584, 15.375769], [0.136684, 9.745033, 18.369234], [2.712796, 9.871391, 12.376936], [2.70518, 9.880491, 15.375769], [2.712308, 9.863008, 18.369871], [2.699909, 9.878498, 0.029781], [4.22416, -0.034215, 10.918856], [4.216832, 0.005083, 13.879664], [4.210912, 0.00256, 16.871457], [4.208907, -0.037306, 19.810595], [1.433558, 3.700017, 13.870029], [1.424695, 3.702192, 16.871457], [1.44158, 3.724263, 19.874862], [4.322376, 3.907309, 10.847575], [4.329034, 3.893505, 13.883609], [4.318171, 3.898916, 16.871457], [4.324699, 3.913091, 19.87833], [-1.181299, 7.86386, 13.881304], [-1.184681, 7.866078, 16.871457], [-1.180551, 7.862999, 19.873355], [1.321736, 8.037697, 10.916274], [1.355906, 8.022913, 13.877944], [1.354309, 8.023661, 16.871457], [1.356399, 8.017319, 19.877318], [-1.385845, 11.605984, 13.879536], [-1.382546, 11.601289, 16.871457], [-1.393421, 11.605935, 19.877979], [2.943921, 4.00422, 12.367676], [2.917899, 4.030094, 15.375769], [2.924904, 4.042033, 18.378617], [-0.004699, 7.860376, 12.400779], [-0.014992, 7.859652, 15.375769], [-0.019166, 7.854164, 18.365785], [-0.009962, 7.863762, 0.004449], [1.288269, 1.728895, 10.89234], [1.279532, 1.707242, 13.883613], [1.282607, 1.700144, 16.871457], [1.293877, 1.717919, 19.8452], [1.525807, 9.931991, 13.873488], [1.525015, 9.928914, 16.871457], [1.527117, 9.910216, 19.871511], [4.259974, 0.948775, 12.385879], [4.250602, 0.947341, 15.375769], [4.252857, 0.955983, 18.356395], [-1.422562, 10.668727, 12.38454], [-1.425714, 10.669448, 15.375769], [-1.425134, 10.670233, 18.375009], [-1.427707, 10.659354, 0.01423], [0.071471, 4.931446, 10.845793], [0.061516, 4.947307, 13.864886], [0.052796, 4.944843, 16.871457], [0.063532, 4.955915, 19.896787], [2.929127, 7.140987, 13.893976], [2.926214, 7.139809, 16.871457], [2.931243, 7.138725, 19.856254]]}}, "run_times": ["r²SCAN relaxation of a strained layer in the DFT code, 2 runs (20 atoms): 33 to 37 s each on 16 vCPUs (AMD EPYC).", "r²SCAN bands and permittivity of a strained layer in the DFT code, 2 runs (20 atoms): 63 to 102 s each on 16 vCPUs (AMD EPYC).", "r²SCAN, HSE06, dielectric-dependent hybrid and spin–orbit levels of a strained layer in the DFT code, 2 runs (20 atoms): 71 to 78 s each on 16 vCPUs (AMD EPYC).", "r²SCAN relaxation of the superlattice (140 atoms): 104 s on 16 vCPUs (AMD EPYC)."]}